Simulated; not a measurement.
{"formula": "BaEuSn", "space_group": "Pnma", "property": "orbital make-up of the electronic states", "method": {"name": "r²SCAN, with Löwdin's projections of the states", "program": "our DFT code", "known_error": "In our tests on 61 crystals, our DFT code and VASP agreed within 0.05 eV on a centre and 1 point on a share nine times in ten, but another choice of orbitals often changes a share by 10 to 60% of itself, and typically moves a centre by 0.1 eV, or by 0.3 for an early metal's d and 0.7 for a metal's p."}, "notes": ["Our DFT code projects the states on free atoms' orbitals, made orthogonal by Löwdin's method, and our own script averages over energy, so counts and shares are approximate.", "A shell's centre is the mean energy of the middle 80% of its filled states, over all its element's atoms, and its marks are the means around their 10% and 90% points. Its count includes its share of the bonds, so a formally empty shell has one too.", "Energies are from the valence-band top, and states are counted down to −12 eV, or −17 for Ba 5p, Eu 5d, Sn 5s and Sn 5p. A shell may have gaps between its marks, so its centre is a mean and needn't be a level. Weight in a distant band can pull a mark far out, and the centre too.", "The shares of the highest filled and the lowest empty state are means over any states that are degenerate with them. Those within 0.3 eV can differ, since a flatter band nearby can outweigh that state.", "The rest of the states lies in shells that aren't named, such as most elements' outer s, or in no orbital, as between the atoms. Most metals' empty p shells aren't projected on, so their neighbours' counts and shares take in part of that weight.", "The empty d shell of Ba is projected on for the shares, and not for the counts.", "The d shells of Ba and Eu are wide enough to take in part of the neighbours' states, so their weight in the filled states can be too high.", "These states are calculated without spin–orbit coupling, which would split Ba 5p, Eu 4f and Sn 5p, and could mix or swap the make-up of the band edges.", "The remaining notes are on the crystal's structure and ground state.", "r²SCAN puts Eu's filled 4f levels too high, which narrows the gap of a compound of divalent Eu or closes it, and its volume can be 5% too small.", "r²SCAN can choose the wrong magnetic order, or give one to a crystal that really has none."], "caution": "The crystal's structure or ground state is in some doubt; see the notes after the results.", "values": {"filled_shells": {"Ba 5p": {"electrons_per_atom": 5.9, "centre_eV": -14.35, "lower_mark_eV": -14.5, "upper_mark_eV": -14.3}, "Eu 5d": {"electrons_per_atom": 1.5, "centre_eV": -2.05, "lower_mark_eV": -7.3, "upper_mark_eV": -0.7}, "Eu 4f": {"electrons_per_atom": 6.9, "centre_eV": -0.18, "lower_mark_eV": -0.2, "upper_mark_eV": -0.1}, "Sn 5s": {"electrons_per_atom": 1.5, "centre_eV": -6.65, "lower_mark_eV": -6.9, "upper_mark_eV": -6.3}, "Sn 5p": {"electrons_per_atom": 3.7, "centre_eV": -1.24, "lower_mark_eV": -2.2, "upper_mark_eV": -0.7}}, "shares_within_0.3_eV_of_the_valence_band_top_percent": {"Eu 4f": 96, "Sn 5p": 2, "Ba 5d": 1, "Eu 5d": 1}, "shares_within_0.3_eV_of_the_conduction_band_bottom_percent": {"Ba 5d": 46, "Eu 5d": 25, "Sn 5p": 12, "Eu 4f": 9, "Sn 5s": 1, "the rest": 8}, "shares_of_the_highest_filled_state_percent": {"Eu 4f": 48, "Sn 5p": 44, "Eu 5d": 5, "the rest": 3}, "shares_of_the_lowest_empty_state_percent": {"Ba 5d": 39, "Eu 4f": 25, "Eu 5d": 20, "Sn 5p": 6, "Sn 5s": 1, "the rest": 9}}, "structure": {"cell": {"a": 8.934, "b": 5.384, "c": 9.937}, "sites": [["Ba", "4c", 0.0222, 0.25, 0.1813], ["Eu", "4c", 0.144, 0.25, 0.5755], ["Sn", "4c", 0.2697, 0.25, 0.8922]], "relaxed_in": "r²SCAN", "starting_structure": "a calculated one from the Alexandria database"}, "ground_state": {"method": "r²SCAN", "program": "our DFT code", "energy_above_hull_meV_per_atom": 0, "magnetic_order": "antiferromagnetic"}, "notes_on_the_results": {"notes": ["The highest energy at which Ba 5p holds most of the states is −14.23 eV, and the next band begins 6.95 eV above that.", "The remaining notes are on the crystal's structure and ground state.", "In r²SCAN, a gap as narrow as this crystal's is often half the real one, or less."]}, "run_times": {"this_property": ["Our DFT code, r²SCAN single point with density of states, 2 runs (12 atoms, 112 k-points, 462-point k-mesh for the density of states, spin-polarised): 3.0 to 3.9 min each on 16 vCPUs (Intel Xeon).", "Of these, the runs added for the analysis of the shells (methods run: r²SCAN) used 62 vCPU-minutes.", "Of these, the runs added for the analysis of the band edges (methods run: r²SCAN) used 48 vCPU-minutes.", "A calculation may also rest on runs that weren't added for it."]}}